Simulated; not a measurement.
{"material": "A free film of polar orthorhombic (Pca2₁) HfO2 with (100) faces, 2 layers of cations thick, with its lattice free, bare", "series": ["A free film of polar orthorhombic (Pca2₁) HfO2 with (100) faces, 2 layers of cations thick, bare. What changes is the strain.", "A free film of polar orthorhombic (Pca2₁) HfO2 with (100) faces, with its lattice free, bare. What changes is the thickness.", "A free film of HfO2 with faces that come from the fluorite cube's {100}, 2 layers of cations thick, with its lattice free, bare. What changes is the phase and its face.", "A free film of a compound in the phase polar orthorhombic (Pca2₁) with (100) faces, 2 layers of cations thick, with its lattice free, bare. What changes is the compound."], "method": "Plane-wave PAW DFT in VASP 6.6.1, with static nuclei and a 600 eV cutoff, on a neutral periodic film of Hf4O8 with 14 Å of vacuum and a dipole correction. It was cut from the crystal's r²SCAN+rVV10 structure (indexed on a cell of 5.225, 5.015 and 5.038 Å at 90.0°, 90.0° and 90.0°), with a face of 5.015 × 5.038 Å at 90.0°. Energies are on a 2×2 k-mesh that is shifted off Γ. Levels are on a 2×2 one with Γ, which can miss a band's edge, and so are HSE06's energies, as differences from r²SCAN+rVV10's. One-shot HSE06 is HSE06's energy and levels on r²SCAN+rVV10's orbitals, without self-consistency. There is no vibrational energy, substrate or electrode. It began as the film that was found at that lattice with the help of the learned potential PET-MAD, whose search is in its own record, and r²SCAN+rVV10 then relaxed its atoms and its face's cell, with steps from PET-MAD. Areas are those before that, and its bonds are compared with the crystal's with that strain undone. Every atom was free, with no symmetry. The other functionals' values are single points on that structure and on its crystal's. By our own marks, a film keeps its phase if at most a twentieth of its middle layers' bonds break, as few are new, and as vectors they lie within 0.35 Å of the crystal's on average. A bond that moves by over 1.2 Å counts as broken.", "known_errors": ["r²SCAN+rVV10's bare surface energies, as means over Wulff shapes, against 17 measured on oxides, nearly all by calorimetry on powders: 28% off on average (our mark is 25%), and 7 are too large in size; the changes between them are 79% off (mark 50%), and 37 of 49 go the right way. This missed our marks. The measurements disagree too: monoclinic ZrO2 has 3.45 J/m² by its heat of solution (Radha et al., 2009), and 1.93 by that of adsorbing water (Drazin and Castro, 2015).", "r²SCAN+rVV10's shifts of the outer atoms, against 18 from diffraction on TiO2, Al2O3, MgO and ZnO: 64% off on average (our mark is 40%), and 12 are too large in size; 16 of 18 have the right sign. This missed our marks.", "The crystals' ionisation energies in HSE06, one-shot or self-consistent, against 9 from photoemission on oxides and GaN: 7% off on average (our mark is 10%), and 3 are too large in size; the changes between them are 71% off (mark 50%), and 24 of 27 go the right way. This missed our marks.", "A search with twice the effort, from another seed, found a lower form, by over 0.02 J/m², in 0 of 40 bare films that keep their phase. The largest gain was 0.00 J/m², or 0% of their mean surface energy.", "The records give the forms so found, but a film with no such start may have missed as much.", "In PBEsol, Quantum ESPRESSO's energies for each area differ from VASP's by 1.1% on average, in 82 of our bare films.", "On average over the 348 of our bare HfO2 films that had both, one-shot HSE06 differs from self-consistent HSE06 by 0.3% in the energy for each area, +0.05 eV (+0.6%) in the ionisation energy and +0.13 eV (+2.5%) in the gap.", "Another code, our DFT code, with its own PAW files, puts the polar, antipolar and tetragonal crystals' r²SCAN+rVV10 energies over the monoclinic's within 2.1 meV per cation of VASP's, and within 3.5%."], "doubts": ["Some of these results are doubtful; see the notes after them."], "thickness_at_the_crystal's_density_nm": 0.52, "r²SCAN+rVV10_phase": "Of the 14 bonds that its middle has as cut, it has broken 0, and it has made 0 new. As vectors they lie 0.57 Å from the crystal's. The coordination there is 4.9. So it has left its phase, as it was cut.", "energies": {"about": "The film's energy over that of its crystal, for the area of its two faces, so it's their mean.", "excess_energy_J_per_m2": {"r²SCAN+rVV10": 1.127, "r²SCAN": 0.877, "PBEsol": 0.818, "LDA": 1.069, "one-shot HSE06": 0.703, "HSE06": 0.701, "spread_as_percent_of_the_main_value": 38}, "the_compound's_usual_phase": "monoclinic (P2₁/c)", "the_film's_energy_over_that_phase's_crystal_meV_per_cation": {"r²SCAN+rVV10": 933.5, "r²SCAN": 753.1, "PBEsol": 704.7, "LDA": 891.4, "one-shot HSE06": 626.1, "HSE06": 625.4}, "its_own_crystal's_part_of_that_meV_per_cation": {"r²SCAN+rVV10": 44.8, "r²SCAN": 61.7, "PBEsol": 60.0, "LDA": 48.6, "one-shot HSE06": 71.9, "HSE06": 72.4}}, "r²SCAN+rVV10_stress": {"principal_strains_percent": [9.98, -8.62], "energy_gained_by_freeing_the_lattice_meV_per_cation": 477.8}, "levels_eV": {"the_top's_vacuum_over_the_bottom's": {"r²SCAN+rVV10": 0.0, "r²SCAN": 0.0, "PBEsol": 0.0, "LDA": 0.0, "HSE06": 0.0}, "about_the_edges": "Against the vacuum beside each face. The film's own edges are its last filled and first empty levels, wherever in the film they lie.", "the_film's_own_edges": {"r²SCAN+rVV10": {"top": {"ionisation_energy": 8.76, "electron_affinity": 3.15}, "bottom": {"ionisation_energy": 8.76, "electron_affinity": 3.15}, "gap": 5.61}, "one-shot HSE06": {"top": {"ionisation_energy": 9.54, "electron_affinity": 2.64}, "bottom": {"ionisation_energy": 9.54, "electron_affinity": 2.63}, "gap": 6.91}, "HSE06": {"top": {"ionisation_energy": 9.54, "electron_affinity": 2.75}, "bottom": {"ionisation_energy": 9.54, "electron_affinity": 2.75}, "gap": 6.79}}}, "r²SCAN+rVV10_structure": {"about": "Coordinations are Hoppe's effective ones, with their weighted bond lengths. An anion's charge is Bader's, with its hydrogens'. A face's anions are those down to 1.2 Å under its outer layer of cations.", "space_group_within_0.05_A": "Pmmn", "its_cut_leaves_two_like_faces": true, "the_crystal": {"coordination": 6.8, "bond_A": 2.131, "bader_charge_e": 2.66, "anions": ["4 O on 3 cations at 2.10 Å, -1.32 e", "4 O on 4 cations at 2.17 Å, -1.34 e"]}, "layers_of_cations_from_the_top": {"coordination": [4.9, 4.9], "bond_A": [2.043, 2.043], "bader_charge_e": [2.58, 2.58]}, "spacings_between_them_A": [2.389], "their_changes_from_the_crystal's_percent": [-8.6], "each_face's_anions_and_any_foreign_ones_inside": {"top": ["2 O on 2 cations at 1.95 Å, -1.22 e", "2 O on 4 cations at 2.21 Å, -1.37 e"], "bottom": ["2 O on 2 cations at 1.95 Å, -1.22 e", "2 O on 4 cations at 2.21 Å, -1.37 e"]}, "cell_A": [[5.061, 0.466, 0.0], [0.468, 5.061, 0.0], [0.0, 0.0, 18.5]], "fractional_positions": {"O": "0.4864 0.0215 0.6228; 0.9865 0.5215 0.6228; 0.4865 0.5215 0.5258; 0.9865 0.0215 0.5258; 0.9864 0.5215 0.4742; 0.4864 0.0215 0.4742; 0.4863 0.5214 0.3772; 0.9863 0.0214 0.3772", "Hf": "0.2365 0.2715 0.5646; 0.7365 0.7715 0.5646; 0.7364 0.2715 0.4354; 0.2364 0.7716 0.4354"}}, "notes_on_the_results": {"doubts": ["This film has left the phase that it was cut from, so its values are those of what it became, and its energy for each area isn't that phase's surface energy. ", "It had left that phase before its lattice was freed."]}, "run_times": ["a crystal's r²SCAN+rVV10 relaxation in VASP, with steps from PET-MAD, 6 runs (12 atoms): 264 to 519 s each on 8 vCPUs (AMD EPYC).", "a search of the faces with the learned potential PET-MAD, 2 runs (12 atoms): 44 to 123 s each on 16 vCPUs (Intel Xeon).", "a film's r²SCAN+rVV10 relaxation in VASP, with steps from PET-MAD, 6 runs (12 atoms): 207 to 1,000 s each on 8 vCPUs (AMD EPYC, Intel Xeon).", "relaxations with the learned potential PET-MAD (12 atoms): 44 s on 8 vCPUs (AMD EPYC).", "a film's single points in VASP, in r²SCAN+rVV10, r²SCAN, PBEsol and the LDA, with Bader's charges by critic2 (12 atoms): 197 s on 8 vCPUs (AMD EPYC).", "a film's one-shot HSE06 single point in VASP, after one in r²SCAN+rVV10 (12 atoms): 69 s on 16 vCPUs (AMD EPYC).", "a film's HSE06 single point in VASP, after one in r²SCAN+rVV10 (12 atoms): 297 s on 16 vCPUs (Intel Xeon).", "a crystal's single points in VASP, in r²SCAN+rVV10, r²SCAN, PBEsol and the LDA, with Bader's charges by critic2, 2 runs (12 atoms): 174 to 257 s each on 8 vCPUs (AMD EPYC).", "a crystal's one-shot HSE06 single point in VASP, after one in r²SCAN+rVV10, 3 runs (12 atoms): 95 to 135 s each on 8 vCPUs (AMD EPYC).", "a crystal's HSE06 single point in VASP, after one in r²SCAN+rVV10 (12 atoms): 544 s on 16 vCPUs (AMD EPYC).", "a crystal's HSE06 single point in VASP, after one in r²SCAN+rVV10, 2 runs (12 atoms): 583 to 599 s each on 32 vCPUs (AMD EPYC).", "a crystal's r²SCAN+rVV10 relaxation in VASP, with steps from PET-MAD, 3 runs (12 to 24 atoms): 415 to 482 s each on 16 vCPUs (AMD EPYC).", "a crystal's single points in VASP, in r²SCAN+rVV10, r²SCAN, PBEsol and the LDA, with Bader's charges by critic2 (12 atoms): 176 s on 16 vCPUs (AMD EPYC)."]}